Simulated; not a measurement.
{"title": "A matched pair for the selective deposition of B-doped Si or SiGe: BCl₃, with no inhibitor, on bare SiGe and on SiO₂", "precursor": "BCl₃ [boron trichloride]", "series": ["Selective deposition: BCl₃ [boron trichloride], with no inhibitor, on two surfaces. The first is each member in turn, and the second is amorphous SiO₂ with 4.1 OH per nm²", "Selective deposition: each precursor, with no inhibitor, on two surfaces. The first is bare Si₀.₅Ge₀.₅(100), with buckled dimers (p(2×2)), and the second is amorphous SiO₂ with 4.1 OH per nm²"], "method": "Plane-wave PAW DFT, on periodic slabs. Learned potentials quenched any glass and proposed the poses and paths, and r²SCAN+rVV10 refined the lowest, so it gives the structures, bond lengths and charges. The other functionals' energies are single points on those structures, with hybrids only where the slab has a gap. A lower pose or path may exist, and only a few sorts of first reaction were searched.", "known_errors": "Such calculations failed our test of whether they predict a measured selectivity. A kinetic rule, which we fixed beforehand, turned their energies into a call of growth on one surface, on the other, or with no selectivity. It was right for 22 of 50 published cases (44%), where always saying “no selectivity” is right for 25. Of the 25 selective cases it got 6 and had 3 backwards, and it called 9 of the other 25 selective. Where all the functionals agreed it was right for 19 of 38. On 24 further cases it got 11, as does that same guess. This tests the slabs, the energies and that rule together, and says nothing of any one energy's accuracy. The simpler comparisons of rates that are given here weren't tested themselves, and neither they nor the methods' agreement should be read as a forecast of whether or where a film grows. Each surface is one small, ideal patch, which is taken to stay as it is. A rate is that of the most reactive site that was found, however scarce, so a face with few such sites can seem as reactive as one with many. Steps, grain boundaries, dirt, later reactions, the precursor's decomposition in the gas and the growth of nuclei are left out, so a ratio of first steps' rates isn't a film's selectivity. This method's transition states missed our check against measurements: r²SCAN+rVV10 put 18 of 19, mostly of small molecules on silicon and metals, lower against the gas than experiments do, and was off by 0.38 eV on average (76% of their mean size, or 3.7 decades in a rate at 250 °C), and rev-vdW-DF2 by 0.30 eV (59%). A second check judged r²SCAN+rVV10's mean errors by pass marks that we fixed beforehand. Its measurements are mostly of small molecules, and its desorptions mostly of weakly bound ones, near 200 K. The 55 free-energy barriers to desorption from metals were 22% off, mostly too high, which passes, but is no better than guessing one value for all (rev-vdW-DF2 was 30% off, mostly too low, and misses). Without Au and Ag r²SCAN+rVV10's error is 32%, which would miss. The 31 on bare oxides and graphite were 18% off, which passes (rev-vdW-DF2 was 29% off, and misses). The 20 prefactors of desorption were 1.5 decades off, mostly too high, which only just passes, but is no better than guessing one value for all. The 16 free-energy barriers to a first reaction on metals were 26% off, mostly too low, which misses (rev-vdW-DF2 was 26% off, mostly too low, and misses). The 14 free-energy barriers to a layer's decomposition on metals were 51% off, mostly too high, which misses, and is no better than guessing one value for all (rev-vdW-DF2 was 50% off, and misses). The worst was four times too high, in a perfect layer that left its fragments no free site, and 3 more layers gave no value. The 10 chances that a precursor reacts at a collision were 4.2 decades off, too high in 8, which misses, and is no better than guessing one value for all (rev-vdW-DF2 was 4.0 decades off, too high in 8, and misses). About half of those references are our estimates from the dose that saturates a face, whereas the calculation is for its best site. The 12 chances that H₂ or CH₄ reacts at a collision with a metal were 1.6 decades off, too high in 12, which passes (rev-vdW-DF2 was 1.0 decades off, too high in 10, and passes). The 43 full layers' densities were 27% off, which misses. On metals the outcome was right for 42 of 43 molecules that react on heating, and 18 of 27 that leave whole, which misses. Another 5 of its slowest cases hadn't ended. No rate was checked for a precursor of Mo, Ru or Hf, on a native oxide, or for any precursor on a layer. The SiO₂ slab isn't in its lowest form. The values here count from the slab as it was prepared, unless they say otherwise.", "definitions": "Energies are electronic ones, in eV, with no zero-point term. A binding energy, a top and a reaction energy count from the surface and the molecule apart, and are negative where they lie lower. A reaction's top is its highest saddle, or what stands in for one, and its products may lie higher still. Its barrier is that top above the whole molecule's bound state, as it's given. No barrier was searched between that state and the gas or a path's start, so the desorption barrier is taken as the binding's size. A reaction's values are those of the site where its path was followed, and its product may lie lower at another. A table of the fastest reaction's rates takes each method's own fastest at each temperature. A star marks what is bound to the surface, and ·H a molecule or ligand that has taken up a hydrogen.", "rates": {"about": "Rates are by transition-state theory, from each named method's energies on r²SCAN+rVV10's structures, with a value for each temperature. The spread is the range of the methods' logarithms. rev-vdW-DF2 and optB88-vdW are close kin, so their agreement shows little. Gases are ideal, with their translation, rigid rotation, symmetry number and spin. Calculated vibrations are r²SCAN+rVV10's harmonic ones, of the whole molecule and of the surface's light atoms that it engages. A small imaginary one counts as real, and any under 50 cm⁻¹ is raised to that. Every site is taken to cover 0.2 nm², to match the calculated one, to ignore its neighbours and to trap each molecule that strikes it while it's empty. Desorption follows from that by detailed balance. “At once” marks a constant over kT/h, about 10¹³ s⁻¹, where this theory fails and no spread is given. A reaction's rate is how fast an unreacted site is converted for good, if that were its only reaction. A product can fall back until its by-product leaves, or until a further step uses it up, which is assumed to take a second. Only the time that a site spends unreacted is counted, so a rate can exceed that step's. A reaction with no barrier, whose product lies below the bound molecule, is taken straight from the gas, with no wait as that molecule, so its rate is an upper limit. The rate includes the wait for a molecule, so it can't exceed the collisions, and methods that all reach that limit may still differ on the barrier. Tunnelling, other conformers and a weakly bound molecule's free gliding are left out, so the spread isn't the whole error. These are single steps on an ideal face, and not rates of growth.", "celsius": [400, 500, 600], "pressures_Pa": {"precursor": 10}}, "surfaces": {"bare SiGe": {"is": "bare Si₀.₅Ge₀.₅(100), with buckled dimers (p(2×2))", "note": "The alloy is one random arrangement, with each layer half Ge and every dimer Si–Ge, whereas Ge gathers at a real face.", "slab's_band_edges_from_the_vacuum_eV": {"r²SCAN+rVV10": {"highest_filled": -5.3, "lowest_empty": -4.73}, "HSE06-D3(BJ)": {"highest_filled": -5.44, "lowest_empty": -4.52}}}, "SiO₂": {"is": "amorphous SiO₂ with 4.1 OH per nm²", "note": "This is one patch of 1.5 nm² of one glass, whose sites differ from each other and from other patches'. It has strained small rings, and hollows about 5 Å deep.", "slab's_band_edges_from_the_vacuum_eV": {"r²SCAN+rVV10": {"highest_filled": -8.15, "lowest_empty": -1.93}, "HSE06-D3(BJ)": {"highest_filled": -9.09, "lowest_empty": -1.75}}}}, "precursor_on_the_clean_surfaces": {"bare SiGe": {"cell": "1.22 nm², 72 atoms before the gas, 2×2 k-points and 510 eV", "whole_molecule": {"held_by": "no bond or hydrogen bond, going by distances", "shortest_distances_Å": {"its B to the face's Ge": 3.29}, "binding_energy_eV": {"r²SCAN+rVV10": -0.43, "rev-vdW-DF2": -0.39, "optB88-vdW": -0.5, "HSE06-D3(BJ)": -0.57, "spread": "0.18 eV (42%)"}, "vibrations": "calculated", "desorption": {"log10_rate_constant_per_second": {"r²SCAN+rVV10": [13.0, "at once", "at once"], "rev-vdW-DF2": ["at once", "at once", "at once"], "optB88-vdW": [12.4, 12.8, 13.0], "HSE06-D3(BJ)": [11.9, 12.3, 12.6]}}}, "fastest_reaction_by_r²SCAN+rVV10_at_500_C": {"equation": "BCl₃ → BCl₂* + Cl*", "doubts": ["Some of these results are doubtful; see the notes after them."], "sort": "scission of its B–Cl bond", "reaction_energy_eV": {"r²SCAN+rVV10": -1.95, "rev-vdW-DF2": -1.63, "optB88-vdW": -1.75, "HSE06-D3(BJ)": -2.05, "spread": "0.42 eV (22%)"}, "vibrations": "calculated", "notes_on_the_results": {"doubts": ["No barrier was found on the path to its product. By r²SCAN+rVV10 at 500 °C its product mostly falls back, so its rate rests on the assumed further step, and would be higher if that is quicker."]}}, "log10_rate_of_the_fastest_reaction_per_site_per_second": {"r²SCAN+rVV10": [2.1, 0.3, -1.1], "rev-vdW-DF2": [-0.3, -1.8, -2.9], "optB88-vdW": [0.6, -1.0, -2.2], "HSE06-D3(BJ)": [2.8, 1.0, -0.5], "spread": [3.1, 2.8, 2.4]}}, "SiO₂": {"cell": "1.45 nm², 101 atoms before the gas, 1×1 k-points and 540 eV", "whole_molecule": {"held_by": "1 bond between its B and the face's O and 3 hydrogen bonds between its Cl and the face's H", "shortest_distances_Å": {"its B to the face's O": 1.53, "its Cl to the face's H": 2.31}, "its_most_stretched_bond": "B–Cl, by 9%", "bader_charge_of_the_bound_molecule_e": 0.01, "binding_energy_eV": {"r²SCAN+rVV10": -0.84, "rev-vdW-DF2": -0.71, "optB88-vdW": -0.78, "HSE06-D3(BJ)": -0.87, "ωB97M-V": -0.8, "spread": "0.16 eV (19%)"}, "vibrations": "calculated", "desorption": {"log10_prefactor_per_second_at_500_C": 16.9, "log10_rate_constant_per_second": {"r²SCAN+rVV10": [11.4, 12.1, 12.7], "rev-vdW-DF2": [12.3, 12.9, "at once"], "optB88-vdW": [11.9, 12.5, 13.0], "HSE06-D3(BJ)": [11.2, 11.9, 12.5], "ωB97M-V": [11.7, 12.4, 12.9], "spread": [1.1, 1.0, null]}}}, "fastest_reaction_by_r²SCAN+rVV10_at_500_C": {"equation": "O–H* + BCl₃ → O–BCl₂* + HCl", "sort": "exchange of its Cl with the face's O–H", "lengths_at_its_top_Å": {"O–H, parting": 1.05, "H–Cl, forming": 1.82, "B–O, forming": 1.42}, "barrier_eV": {"r²SCAN+rVV10": 0.3, "rev-vdW-DF2": 0.3, "optB88-vdW": 0.29, "HSE06-D3(BJ)": 0.38, "ωB97M-V": 0.37, "spread": "0.09 eV (30%)"}, "top_eV": {"r²SCAN+rVV10": -0.54, "rev-vdW-DF2": -0.41, "optB88-vdW": -0.49, "HSE06-D3(BJ)": -0.49, "ωB97M-V": -0.43, "spread": "0.13 eV (24%)"}, "reaction_energy_with_the_by_product_in_the_gas_eV": {"r²SCAN+rVV10": -0.47, "rev-vdW-DF2": -0.42, "optB88-vdW": -0.5, "HSE06-D3(BJ)": -0.47, "ωB97M-V": -0.54, "spread": "0.12 eV (26%)"}, "the_same_with_the_product_settled_to_a_lower_form_which_the_rates_do_not_use_eV": {"r²SCAN+rVV10": -0.63, "rev-vdW-DF2": -0.52, "optB88-vdW": -0.6, "HSE06-D3(BJ)": -0.65, "ωB97M-V": -0.71, "spread": "0.19 eV (30%)"}, "desorption_barrier_of_the_by_product_eV": {"r²SCAN+rVV10": 0.4, "rev-vdW-DF2": 0.33, "optB88-vdW": 0.38, "HSE06-D3(BJ)": 0.36, "ωB97M-V": 0.32, "spread": "0.08 eV (20%)"}, "vibrations": "calculated", "log10_prefactor_per_second_at_500_C": 13.0}, "log10_rate_of_the_fastest_reaction_per_site_per_second": {"r²SCAN+rVV10": [3.8, 3.4, 3.0], "rev-vdW-DF2": [2.9, 2.6, 2.3], "optB88-vdW": [3.5, 3.1, 2.8], "HSE06-D3(BJ)": [3.5, 3.1, 2.8], "ωB97M-V": [3.1, 2.7, 2.4], "spread": [0.9, 0.8, 0.7]}}}, "comparison": {"about": "These are calculated steps on ideal slabs, and no forecast of whether or where a film grows, even where the methods agree. A rule that we built on such steps called 22 of 50 published cases of selective deposition rightly (44%), where always saying “no selectivity” gets 25. What follows comes from the same states as the rates above. The precursor's uptake is how often an empty site gains it for at least a second. Where the bound molecule stays that long, every collision is assumed to count, less any that a calculated saddle before that state turns back. Otherwise it's the collisions times the chance of its likeliest reaction that leaves its central atom there. It has a range where a product can fall back or carry that atom off, or where the whole molecule, if it ignored its neighbours, would fill most sites but leaves within a second, as the further step that uses that state up takes a second or no time. Where r²SCAN+rVV10 has a by-product leave within that second, its calculated exit is the further step, and gives no range.", "log10_of_the_precursor's_uptake_on_bare SiGe_over_that_on_SiO₂": {"r²SCAN+rVV10": ["-1.7 to 0.5", "-3.1 to 0.9", "-4.1 to 1.2"], "rev-vdW-DF2": ["-3.3 to 1.3", "-4.4 to 1.7", "-5.2 to 1.9"], "optB88-vdW": ["-2.9 to 0.8", "-4.0 to 1.2", "-4.9 to 1.5"], "HSE06-D3(BJ)": ["-0.7 to 0.8", "-2.1 to 1.1", "-3.2 to 1.4"], "spread": [2.6, 2.3, 2.0]}, "at_500_C": "By r²SCAN+rVV10, on bare SiGe the precursor is taken up by reacting (BCl₃ → BCl₂* + Cl*), at about 10^0 s⁻¹, or at about 10^4 s⁻¹ if that product, which can fall back, is used up at once. On bare SiGe DFT didn't search for a barrier on the way to that path's start, so the rate may be too high. On SiO₂ the precursor is taken up by reacting (O–H* + BCl₃ → O–BCl₂* + HCl), at about 10^3 s⁻¹. Its calculated uptake is left undecided between the two by all 4 methods. It's over 1 s⁻¹ on both by r²SCAN+rVV10 and HSE06-D3(BJ)."}}